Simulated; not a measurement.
{"material": "amorphous Al₀.₅Zr₀.₅O₁.₀₇N₀.₄₆ on GaN", "family": "amorphous insulators on GaN and silicon carbide", "design": {"channel": "GaN", "host": "Zr", "guest": "Al", "share": 0.5, "nitrogen": 0.3}, "what": "one periodic stack of amorphous Al₀.₅Zr₀.₅O₁.₀₇N₀.₄₆ and GaN(0001), with two interfaces", "formula": "Al24Ga120Zr24H18N144O57", "method": "Quenched from the melt with the learned potential PET-MAD, and partly relaxed in r²SCAN with the channel's inner planes held. The barriers use this stack's line-up, HSE06 edges for the channel, and dielectric-dependent PBE0 edges for the vibrating glass. The channel is two mirrored halves, whose backs are capped with hydrogen and face each other across a gap.", "check_against_measurements": {"summary": "Barriers for holes were compared with 18 photoemission values from three groups, mostly of simple oxides on GaN. A change of insulator within one group's values was 0.63 eV off, against 1.03 eV for predicting no change, but among the metal oxides alone it was hardly better than predicting no change. Barriers for electrons failed the same check (1.6 eV off, no better than no change), and oxynitrides, the interface's own dipole and the other properties are unchecked.", "properties": {"barrier for holes": {"bar": "missed, with an error in a change of 0.63 eV, where 0.5 was allowed and predicting no change gives 1.03", "least_change_taken_as_resolved": "0.65 eV"}}, "failed": {"barrier for electrons": "an error in a change of 1.63 eV, against a bar of 0.50 and 1.60 for predicting no change"}}, "known_limit": "Against 12 measured cases on GaN and SiC, ten of this method's conduction edges were within about 0.8 eV, as often high as low. MgO's was about 3 eV too low, and that of an oxide of Al and Ti 1.5 eV too high. So a change in the barrier for electrons between insulators was no better than predicting none.", "caveats": ["By our own rule, a cell is partly crystallised if its cations' strongest Bragg peak is over half a perfect crystal's. Glassy ones have 0.15 to 0.4 of it, and some lie between.", "The hybrid's gaps of these glasses can miss those of real films by about 2 eV either way. Silica's is 9.9 eV against a measured 8.9 (Afanas'ev and Stesmans, 2000), and MgO's barriers on GaN are 2.3 eV for holes and 0.1 for electrons, against a measured 1.2 and 2.8 (Supardan and colleagues, 2019)."], "against_photoemission": "This very pair wasn't compared. In the check's Al₂O₃ on GaN, the insulator's conduction edge over the channel's valence edge is 0.13 eV above the median of 3 series of measurements (whose values span 0.8 eV), and the barrier for holes is within 0.1 eV of the median of 2 series of measurements (whose values span 0.8 eV). In the check's Al₀.₆₄Ti₀.₃₆O₁.₆₈ on GaN, the insulator's conduction edge over the channel's valence edge is 1.55 eV above one group's measured value, and the barrier for holes is 0.66 eV above one group's measured value. In the check's ZrO₂ on GaN, the insulator's conduction edge over the channel's valence edge is 0.32 eV below one group's measured value, and the barrier for holes is 0.75 eV above one group's measured value. Nitrogen moves the valence edge, and this design may miss by another amount.", "quench_ps": 13.8, "partly_crystallised": false, "strongest_bragg_peak_of_the_cations": 0.284, "barriers_ev": {"electrons": 1.488, "holes": -0.245}, "r2scan_gap_at_one_k_point_ev": 1.396, "largest_force_left_ev_angstrom": 0.126, "structure_from_learned_potential": {"lattice_angstrom": [[9.567, 5.524, 0.0], [-9.567, 5.524, 0.0], [0.0, 0.0, 45.946]], "sites_fractional": [["Ga", 0.9958, 0.4982, 0.6105], ["Ga", 0.1637, 0.8334, 0.6117], ["Ga", 0.9967, 0.9981, 0.6101], ["Ga", 0.1648, 0.3335, 0.6102], ["Ga", 0.3306, 0.669, 0.6093], ["Ga", 0.3304, 0.1662, 0.607], ["Ga", 0.497, 0.5038, 0.6074], ["Ga", 0.6634, 0.8343, 0.6125], ["Ga", 0.495, 0.9975, 0.6122], ["Ga", 0.6625, 0.3349, 0.6083], ["Ga", 0.8331, 0.6688, 0.6119], ["Ga", 0.8292, 0.1679, 0.612], ["N", 0.1617, 0.6657, 0.5969], ["N", 0.3314, 0.9988, 0.5964], ["N", 0.1627, 0.1653, 0.596], ["N", 0.3286, 0.501, 0.596], ["N", 0.4995, 0.8351, 0.5965], ["N", 0.4971, 0.3354, 0.5955], ["N", 0.6669, 0.6697, 0.5969], ["N", 0.8303, 0.001, 0.5977], ["N", 0.6617, 0.1658, 0.5975], ["N", 0.8302, 0.5011, 0.5967], ["N", 0.9989, 0.8339, 0.5965], ["N", 0.9961, 0.3325, 0.5969], ["Ga", 0.1659, 0.6666, 0.5543], ["Ga", 0.3334, 0.9988, 0.554], ["Ga", 0.1654, 0.1663, 0.5536], ["Ga", 0.3321, 0.5001, 0.5536], ["Ga", 0.5007, 0.834, 0.5543], ["Ga", 0.5, 0.3337, 0.553], ["Ga", 0.6679, 0.6682, 0.5543], ["Ga", 0.8327, 1.0, 0.5547], ["Ga", 0.6659, 0.1656, 0.5544], ["Ga", 0.8336, 0.501, 0.5541], ["Ga", 0.0002, 0.8334, 0.5543], ["Ga", 0.9991, 0.3331, 0.5543], ["N", 0.0, 0.5, 0.5402], ["N", 0.1667, 0.8333, 0.5402], ["N", 0.0, 0.0, 0.5402], ["N", 0.1667, 0.3333, 0.5402], ["N", 0.3333, 0.6667, 0.5402], ["N", 0.3333, 0.1667, 0.5402], ["N", 0.5, 0.5, 0.5402], ["N", 0.6667, 0.8333, 0.5402], ["N", 0.5, 0.0, 0.5402], ["N", 0.6667, 0.3333, 0.5402], ["N", 0.8333, 0.6667, 0.5402], ["N", 0.8333, 0.1667, 0.5402], ["Ga", 0.0, 0.5, 0.4976], ["Ga", 0.1667, 0.8333, 0.4976], ["Ga", 0.0, 0.0, 0.4976], ["Ga", 0.1667, 0.3333, 0.4976], ["Ga", 0.3333, 0.6667, 0.4976], ["Ga", 0.3333, 0.1667, 0.4976], ["Ga", 0.5, 0.5, 0.4976], ["Ga", 0.6667, 0.8333, 0.4976], ["Ga", 0.5, 0.0, 0.4976], ["Ga", 0.6667, 0.3333, 0.4976], ["Ga", 0.8333, 0.6667, 0.4976], ["Ga", 0.8333, 0.1667, 0.4976], ["N", 0.1667, 0.6667, 0.4837], ["N", 0.3333, 1.0, 0.4837], ["N", 0.1667, 0.1667, 0.4837], ["N", 0.3333, 0.5, 0.4837], ["N", 0.5, 0.8333, 0.4837], ["N", 0.5, 0.3333, 0.4837], ["N", 0.6667, 0.6667, 0.4837], ["N", 0.8333, 1.0, 0.4837], ["N", 0.6667, 0.1667, 0.4837], ["N", 0.8333, 0.5, 0.4837], ["N", 0.0, 0.8333, 0.4837], ["N", 1.0, 0.3333, 0.4837], ["Ga", 0.1667, 0.6667, 0.4411], ["Ga", 0.3333, 1.0, 0.4411], ["Ga", 0.1667, 0.1667, 0.4411], ["Ga", 0.3333, 0.5, 0.4411], ["Ga", 0.5, 0.8333, 0.4411], ["Ga", 0.5, 0.3333, 0.4411], ["Ga", 0.6667, 0.6667, 0.4411], ["Ga", 0.8333, 1.0, 0.4411], ["Ga", 0.6667, 0.1667, 0.4411], ["Ga", 0.8333, 0.5, 0.4411], ["Ga", 0.0, 0.8333, 0.4411], ["Ga", 1.0, 0.3333, 0.4411], ["N", 0.0, 0.5, 0.4272], ["N", 0.1667, 0.8333, 0.4272], ["N", 0.0, 0.0, 0.4272], ["N", 0.1667, 0.3333, 0.4272], ["N", 0.3333, 0.6667, 0.4272], ["N", 0.3333, 0.1667, 0.4272], ["N", 0.5, 0.5, 0.4272], ["N", 0.6667, 0.8333, 0.4272], ["N", 0.5, 0.0, 0.4272], ["N", 0.6667, 0.3333, 0.4272], ["N", 0.8333, 0.6667, 0.4272], ["N", 0.8333, 0.1667, 0.4272], ["Ga", 0.0, 0.5, 0.3846], ["Ga", 0.1667, 0.8333, 0.3846], ["Ga", 0.0, 0.0, 0.3846], ["Ga", 0.1667, 0.3333, 0.3846], ["Ga", 0.3333, 0.6667, 0.3846], ["Ga", 0.3333, 0.1667, 0.3846], ["Ga", 0.5, 0.5, 0.3846], ["Ga", 0.6667, 0.8333, 0.3846], ["Ga", 0.5, 0.0, 0.3846], ["Ga", 0.6667, 0.3333, 0.3846], ["Ga", 0.8333, 0.6667, 0.3846], ["Ga", 0.8333, 0.1667, 0.3846], ["N", 0.1667, 0.6667, 0.3706], ["N", 0.3333, 1.0, 0.3706], ["N", 0.1667, 0.1667, 0.3706], ["N", 0.3333, 0.5, 0.3706], ["N", 0.5, 0.8333, 0.3706], ["N", 0.5, 0.3333, 0.3706], ["N", 0.6667, 0.6667, 0.3706], ["N", 0.8333, 1.0, 0.3706], ["N", 0.6667, 0.1667, 0.3706], ["N", 0.8333, 0.5, 0.3706], ["N", 0.0, 0.8333, 0.3706], ["N", 1.0, 0.3333, 0.3706], ["H", 0.3333, 1.0, 0.3484], ["H", 0.1667, 0.1667, 0.3484], ["H", 0.3333, 0.5, 0.3484], ["H", 0.5, 0.8333, 0.3484], ["H", 0.6667, 0.6667, 0.3484], ["H", 0.6667, 0.1667, 0.3484], ["H", 0.8333, 0.5, 0.3484], ["H", 0.0, 0.8333, 0.3484], ["H", 1.0, 0.3333, 0.3484], ["Ga", 0.0059, 0.5073, 0.9993], ["Ga", 0.176, 0.8382, 0.0008], ["Ga", 0.011, 0.0036, 0.0006], ["Ga", 0.1764, 0.3406, 0.0005], ["Ga", 0.3403, 0.6737, 0.9993], ["Ga", 0.3381, 0.1706, 0.0008], ["Ga", 0.5123, 0.5103, 0.0017], ["Ga", 0.6731, 0.8336, 0.9997], ["Ga", 0.5139, 0.0008, 0.9958], ["Ga", 0.6724, 0.3347, 0.0075], ["Ga", 0.8402, 0.67, 0.0004], ["Ga", 0.8453, 0.169, 0.0002], ["N", 0.172, 0.6707, 0.0144], ["N", 0.3471, 0.0062, 0.0126], ["N", 0.1741, 0.1725, 0.0154], ["N", 0.3431, 0.5072, 0.0139], ["N", 0.5082, 0.8355, 0.0139], ["N", 0.5058, 0.3378, 0.0141], ["N", 0.6767, 0.672, 0.0149], ["N", 0.8404, 0.0002, 0.014], ["N", 0.676, 0.1688, 0.0131], ["N", 0.8381, 0.5028, 0.0144], ["N", 0.0067, 0.8353, 0.0141], ["N", 0.0062, 0.3397, 0.0135], ["Ga", 0.1678, 0.6673, 0.0565], ["Ga", 0.3358, 0.0006, 0.0557], ["Ga", 0.1671, 0.1674, 0.0571], ["Ga", 0.3341, 0.5015, 0.0565], ["Ga", 0.5008, 0.8333, 0.056], ["Ga", 0.4988, 0.3337, 0.0575], ["Ga", 0.6682, 0.6682, 0.057], ["Ga", 0.834, 0.9993, 0.0564], ["Ga", 0.667, 0.1639, 0.0568], ["Ga", 0.836, 0.5023, 0.0575], ["Ga", 0.0013, 0.8341, 0.0566], ["Ga", 0.0008, 0.3343, 0.0562], ["N", 0.0, 0.5, 0.0705], ["N", 0.1667, 0.8333, 0.0705], ["N", 0.0, 0.0, 0.0705], ["N", 0.1667, 0.3333, 0.0705], ["N", 0.3333, 0.6667, 0.0705], ["N", 0.3333, 0.1667, 0.0705], ["N", 0.5, 0.5, 0.0705], ["N", 0.6667, 0.8333, 0.0705], ["N", 0.5, 0.0, 0.0705], ["N", 0.6667, 0.3333, 0.0705], ["N", 0.8333, 0.6667, 0.0705], ["N", 0.8333, 0.1667, 0.0705], ["Ga", 0.0, 0.5, 0.1131], ["Ga", 0.1667, 0.8333, 0.1131], ["Ga", 0.0, 0.0, 0.1131], ["Ga", 0.1667, 0.3333, 0.1131], ["Ga", 0.3333, 0.6667, 0.1131], ["Ga", 0.3333, 0.1667, 0.1131], ["Ga", 0.5, 0.5, 0.1131], ["Ga", 0.6667, 0.8333, 0.1131], ["Ga", 0.5, 0.0, 0.1131], ["Ga", 0.6667, 0.3333, 0.1131], ["Ga", 0.8333, 0.6667, 0.1131], ["Ga", 0.8333, 0.1667, 0.1131], ["N", 0.1667, 0.6667, 0.127], ["N", 0.3333, 1.0, 0.127], ["N", 0.1667, 0.1667, 0.127], ["N", 0.3333, 0.5, 0.127], ["N", 0.5, 0.8333, 0.127], ["N", 0.5, 0.3333, 0.127], ["N", 0.6667, 0.6667, 0.127], ["N", 0.8333, 1.0, 0.127], ["N", 0.6667, 0.1667, 0.127], ["N", 0.8333, 0.5, 0.127], ["N", 0.0, 0.8333, 0.127], ["N", 1.0, 0.3333, 0.127], ["Ga", 0.1667, 0.6667, 0.1696], ["Ga", 0.3333, 1.0, 0.1696], ["Ga", 0.1667, 0.1667, 0.1696], ["Ga", 0.3333, 0.5, 0.1696], ["Ga", 0.5, 0.8333, 0.1696], ["Ga", 0.5, 0.3333, 0.1696], ["Ga", 0.6667, 0.6667, 0.1696], ["Ga", 0.8333, 1.0, 0.1696], ["Ga", 0.6667, 0.1667, 0.1696], ["Ga", 0.8333, 0.5, 0.1696], ["Ga", 0.0, 0.8333, 0.1696], ["Ga", 1.0, 0.3333, 0.1696], ["N", 0.0, 0.5, 0.1835], ["N", 0.1667, 0.8333, 0.1835], ["N", 0.0, 0.0, 0.1835], ["N", 0.1667, 0.3333, 0.1835], ["N", 0.3333, 0.6667, 0.1835], ["N", 0.3333, 0.1667, 0.1835], ["N", 0.5, 0.5, 0.1835], ["N", 0.6667, 0.8333, 0.1835], ["N", 0.5, 0.0, 0.1835], ["N", 0.6667, 0.3333, 0.1835], ["N", 0.8333, 0.6667, 0.1835], ["N", 0.8333, 0.1667, 0.1835], ["Ga", 0.0, 0.5, 0.2261], ["Ga", 0.1667, 0.8333, 0.2261], ["Ga", 0.0, 0.0, 0.2261], ["Ga", 0.1667, 0.3333, 0.2261], ["Ga", 0.3333, 0.6667, 0.2261], ["Ga", 0.3333, 0.1667, 0.2261], ["Ga", 0.5, 0.5, 0.2261], ["Ga", 0.6667, 0.8333, 0.2261], ["Ga", 0.5, 0.0, 0.2261], ["Ga", 0.6667, 0.3333, 0.2261], ["Ga", 0.8333, 0.6667, 0.2261], ["Ga", 0.8333, 0.1667, 0.2261], ["N", 0.1667, 0.6667, 0.24], ["N", 0.3333, 1.0, 0.24], ["N", 0.1667, 0.1667, 0.24], ["N", 0.3333, 0.5, 0.24], ["N", 0.5, 0.8333, 0.24], ["N", 0.5, 0.3333, 0.24], ["N", 0.6667, 0.6667, 0.24], ["N", 0.8333, 1.0, 0.24], ["N", 0.6667, 0.1667, 0.24], ["N", 0.8333, 0.5, 0.24], ["N", 0.0, 0.8333, 0.24], ["N", 1.0, 0.3333, 0.24], ["H", 0.3333, 1.0, 0.2622], ["H", 0.1667, 0.1667, 0.2622], ["H", 0.3333, 0.5, 0.2622], ["H", 0.5, 0.8333, 0.2622], ["H", 0.6667, 0.6667, 0.2622], ["H", 0.6667, 0.1667, 0.2622], ["H", 0.8333, 0.5, 0.2622], ["H", 0.0, 0.8333, 0.2622], ["H", 1.0, 0.3333, 0.2622], ["N", 0.1537, 0.1104, 0.8621], ["O", 0.3435, 0.273, 0.9018], ["O", 0.8346, 0.7689, 0.9123], ["Zr", 0.1526, 0.9555, 0.7392], ["Zr", 0.147, 0.5098, 0.9346], ["Al", 0.2083, 0.5988, 0.8276], ["Al", 0.4474, 0.9534, 0.8413], ["O", 0.7943, 0.2905, 0.8805], ["N", 0.1995, 0.6946, 0.7005], ["O", 0.9652, 0.4873, 0.6511], ["Zr", 0.4618, 0.1824, 0.7279], ["Al", 0.9571, 0.4662, 0.881], ["O", 0.6101, 0.3866, 0.8012], ["Al", 0.142, 0.1157, 0.822], ["N", 0.6577, 0.8253, 0.6542], ["O", 0.4828, 0.9753, 0.6526], ["O", 0.9348, 0.8114, 0.8612], ["Zr", 0.198, 0.022, 0.6727], ["Al", 0.5754, 0.753, 0.8229], ["N", 0.3515, 0.5388, 0.7139], ["O", 0.7372, 0.661, 0.7681], ["O", 0.7754, 0.2854, 0.8208], ["N", 0.5114, 0.5724, 0.812], ["N", 0.7445, 0.8998, 0.808], ["N", 0.4049, 0.7534, 0.8299], ["Zr", 0.9597, 0.9709, 0.8884], ["O", 0.5435, 0.5259, 0.9609], ["O", 0.7276, 0.4557, 0.8522], ["O", 0.1654, 0.6918, 0.9161], ["O", 0.4369, 0.9857, 0.8029], ["O", 0.0026, 0.9989, 0.6518], ["O", 0.5914, 0.5772, 0.9049], ["Al", 0.4912, 0.4903, 0.7201], ["O", 0.9685, 0.7855, 0.7039], ["Al", 0.342, 0.4271, 0.8217], ["Al", 0.1715, 0.4158, 0.7269], ["N", 0.1791, 0.3452, 0.9594], ["O", 0.834, 0.664, 0.9602], ["Zr", 0.8049, 0.3112, 0.7469], ["Zr", 0.0307, 0.6607, 0.6793], ["N", 0.4859, 0.1539, 0.8491], ["N", 0.3199, 0.1039, 0.7609], ["Al", 0.6961, 0.6782, 0.94], ["Zr", 0.7646, 0.6313, 0.8739], ["O", 0.4753, 0.8239, 0.6968], ["Al", 0.081, 0.3256, 0.7815], ["N", 0.5507, 0.9826, 0.9569], ["O", 0.0553, 0.0334, 0.961], ["O", 0.0048, 0.535, 0.9598], ["Al", 0.2137, 0.0231, 0.9425], ["Zr", 0.9964, 0.1707, 0.6725], ["Al", 0.7108, 0.9874, 0.9435], ["O", 0.0346, 0.1789, 0.8073], ["N", 0.1783, 0.8407, 0.6529], ["O", 0.1771, 0.862, 0.9605], ["O", 0.1509, 0.3109, 0.6496], ["Zr", 0.4493, 0.6223, 0.883], ["N", 0.0831, 0.9376, 0.8087], ["N", 0.4763, 0.808, 0.8981], ["O", 0.4811, 0.4887, 0.6484], ["Zr", 0.9551, 0.1045, 0.7378], ["Zr", 0.0829, 0.7856, 0.8326], ["O", 0.1075, 0.0852, 0.7064], ["O", 0.1537, 0.2802, 0.7514], ["Al", 0.0611, 0.6063, 0.7699], ["N", 0.8654, 0.4867, 0.7713], ["O", 0.6663, 0.1785, 0.7042], ["O", 0.9598, 0.9408, 0.7553], ["Zr", 0.8226, 0.1102, 0.8176], ["O", 0.3272, 0.5115, 0.9163], ["Al", 0.1981, 0.2765, 0.8822], ["Zr", 0.371, 0.3791, 0.9389], ["Zr", 0.6585, 0.9997, 0.6806], ["Al", 0.0349, 0.1739, 0.9474], ["O", 0.3005, 0.4324, 0.8599], ["O", 0.5102, 0.4186, 0.7518], ["O", 0.6029, 0.2105, 0.7603], ["N", 0.309, 0.0064, 0.706], ["O", 0.4643, 0.3344, 0.6992], ["O", 0.8549, 0.6877, 0.6515], ["Zr", 0.7927, 0.3366, 0.6744], ["Zr", 0.8089, 0.8047, 0.6801], ["O", 0.6298, 0.0112, 0.8498], ["Zr", 0.8426, 0.6248, 0.7356], ["O", 0.068, 0.1661, 0.9102], ["O", 0.3449, 0.1834, 0.6482], ["O", 0.1995, 0.4511, 0.8084], ["N", 0.823, 0.9988, 0.7019], ["Al", 0.6744, 0.2713, 0.8532], ["N", 0.855, 0.4768, 0.7088], ["N", 0.0362, 0.3771, 0.9015], ["O", 0.3353, 0.1894, 0.9602], ["O", 0.0668, 0.5643, 0.8516], ["O", 0.1044, 0.4813, 0.7552], ["O", 0.3213, 0.6822, 0.9599], ["O", 0.8972, 0.5775, 0.8971], ["O", 0.6402, 0.3417, 0.6502], ["Al", 0.8867, 0.2007, 0.8904], ["O", 0.3822, 0.7756, 0.7571], ["O", 0.3416, 0.6818, 0.6496], ["O", 0.3531, 0.024, 0.9182], ["N", 0.8195, 0.1709, 0.6542], ["O", 0.0465, 0.743, 0.7521], ["O", 0.8659, 0.1375, 0.9604], ["O", 0.8756, 0.655, 0.8163], ["Al", 0.356, 0.8075, 0.792], ["O", 0.6943, 0.8251, 0.9586], ["Zr", 0.3784, 0.8533, 0.931], ["Al", 0.5842, 0.5157, 0.7838], ["Al", 0.3298, 0.8229, 0.6709], ["Zr", 0.4554, 0.1822, 0.7976], ["O", 0.269, 0.8973, 0.8566], ["Al", 0.7909, 0.4619, 0.8104], ["Zr", 0.4826, 0.6499, 0.6735], ["O", 0.0966, 0.9296, 0.9124], ["O", 0.0138, 0.2952, 0.7076], ["Zr", 0.3224, 0.0863, 0.8781], ["O", 0.6471, 0.7623, 0.8617], ["O", 0.3157, 0.2571, 0.8124], ["N", 0.7839, 0.0168, 0.9062], ["O", 0.9093, 0.1223, 0.8578], ["Al", 0.6455, 0.9175, 0.8795], ["Al", 0.4856, 0.3418, 0.6616], ["N", 0.883, 0.2003, 0.7683], ["Zr", 0.8759, 0.8314, 0.794], ["Al", 0.3446, 0.7077, 0.723], ["N", 0.6488, 0.643, 0.7025], ["N", 0.1668, 0.7008, 0.8013], ["Zr", 0.0023, 0.7197, 0.9301]]}, "structure_after_r2scan": {"lattice_angstrom": [[9.567, 5.524, 0.0], [-9.567, 5.524, 0.0], [0.0, 0.0, 45.946]], "sites_fractional": [["Ga", 0.9936, 0.4957, 0.6107], ["Ga", 0.1618, 0.8312, 0.6121], ["Ga", 0.9951, 0.9957, 0.6104], ["Ga", 0.1623, 0.3307, 0.6105], ["Ga", 0.3288, 0.6662, 0.6092], ["Ga", 0.3282, 0.1632, 0.6073], ["Ga", 0.4951, 0.5009, 0.6076], ["Ga", 0.6611, 0.8307, 0.6129], ["Ga", 0.4929, 0.9945, 0.6125], ["Ga", 0.6605, 0.3326, 0.6087], ["Ga", 0.8312, 0.6666, 0.6118], ["Ga", 0.8273, 0.1651, 0.6124], ["N", 0.1597, 0.6634, 0.597], ["N", 0.33, 0.9966, 0.5965], ["N", 0.1613, 0.1632, 0.5959], ["N", 0.3269, 0.4983, 0.5959], ["N", 0.4979, 0.8328, 0.5964], ["N", 0.4951, 0.3327, 0.5955], ["N", 0.6649, 0.6668, 0.5969], ["N", 0.8285, 0.9983, 0.5978], ["N", 0.6598, 0.1638, 0.5976], ["N", 0.8283, 0.4988, 0.5967], ["N", 0.9973, 0.8318, 0.5965], ["N", 0.9942, 0.3306, 0.5969], ["Ga", 0.1655, 0.6664, 0.5545], ["Ga", 0.3332, 0.9985, 0.5542], ["Ga", 0.1652, 0.1661, 0.5538], ["Ga", 0.3318, 0.4997, 0.5537], ["Ga", 0.5007, 0.8339, 0.5545], ["Ga", 0.4997, 0.3334, 0.5532], ["Ga", 0.6677, 0.6681, 0.5544], ["Ga", 0.8324, 0.9997, 0.555], ["Ga", 0.6657, 0.1654, 0.5547], ["Ga", 0.8333, 0.5008, 0.5543], ["Ga", 0.0001, 0.8333, 0.5545], ["Ga", 0.9989, 0.3329, 0.5546], ["N", 0.0, 0.5, 0.5402], ["N", 0.1667, 0.8333, 0.5402], ["N", 0.0, 0.0, 0.5402], ["N", 0.1667, 0.3333, 0.5402], ["N", 0.3333, 0.6667, 0.5402], ["N", 0.3333, 0.1667, 0.5402], ["N", 0.5, 0.5, 0.5402], ["N", 0.6667, 0.8333, 0.5402], ["N", 0.5, 0.0, 0.5402], ["N", 0.6667, 0.3333, 0.5402], ["N", 0.8333, 0.6667, 0.5402], ["N", 0.8333, 0.1667, 0.5402], ["Ga", 0.0, 0.5, 0.4976], ["Ga", 0.1667, 0.8333, 0.4976], ["Ga", 0.0, 0.0, 0.4976], ["Ga", 0.1667, 0.3333, 0.4976], ["Ga", 0.3333, 0.6667, 0.4976], ["Ga", 0.3333, 0.1667, 0.4976], ["Ga", 0.5, 0.5, 0.4976], ["Ga", 0.6667, 0.8333, 0.4976], ["Ga", 0.5, 0.0, 0.4976], ["Ga", 0.6667, 0.3333, 0.4976], ["Ga", 0.8333, 0.6667, 0.4976], ["Ga", 0.8333, 0.1667, 0.4976], ["N", 0.1667, 0.6667, 0.4837], ["N", 0.3333, 1.0, 0.4837], ["N", 0.1667, 0.1667, 0.4837], ["N", 0.3333, 0.5, 0.4837], ["N", 0.5, 0.8333, 0.4837], ["N", 0.5, 0.3333, 0.4837], ["N", 0.6667, 0.6667, 0.4837], ["N", 0.8333, 1.0, 0.4837], ["N", 0.6667, 0.1667, 0.4837], ["N", 0.8333, 0.5, 0.4837], ["N", 0.0, 0.8333, 0.4837], ["N", 1.0, 0.3333, 0.4837], ["Ga", 0.1667, 0.6667, 0.4411], ["Ga", 0.3333, 1.0, 0.4411], ["Ga", 0.1667, 0.1667, 0.4411], ["Ga", 0.3333, 0.5, 0.4411], ["Ga", 0.5, 0.8333, 0.4411], ["Ga", 0.5, 0.3333, 0.4411], ["Ga", 0.6667, 0.6667, 0.4411], ["Ga", 0.8333, 1.0, 0.4411], ["Ga", 0.6667, 0.1667, 0.4411], ["Ga", 0.8333, 0.5, 0.4411], ["Ga", 0.0, 0.8333, 0.4411], ["Ga", 1.0, 0.3333, 0.4411], ["N", 0.0, 0.5, 0.4272], ["N", 0.1667, 0.8333, 0.4272], ["N", 0.0, 0.0, 0.4272], ["N", 0.1667, 0.3333, 0.4272], ["N", 0.3333, 0.6667, 0.4272], ["N", 0.3333, 0.1667, 0.4272], ["N", 0.5, 0.5, 0.4272], ["N", 0.6667, 0.8333, 0.4272], ["N", 0.5, 0.0, 0.4272], ["N", 0.6667, 0.3333, 0.4272], ["N", 0.8333, 0.6667, 0.4272], ["N", 0.8333, 0.1667, 0.4272], ["Ga", 0.0, 0.5, 0.3846], ["Ga", 0.1667, 0.8333, 0.3846], ["Ga", 0.0, 0.0, 0.3846], ["Ga", 0.1667, 0.3333, 0.3846], ["Ga", 0.3333, 0.6667, 0.3846], ["Ga", 0.3333, 0.1667, 0.3846], ["Ga", 0.5, 0.5, 0.3846], ["Ga", 0.6667, 0.8333, 0.3846], ["Ga", 0.5, 0.0, 0.3846], ["Ga", 0.6667, 0.3333, 0.3846], ["Ga", 0.8333, 0.6667, 0.3846], ["Ga", 0.8333, 0.1667, 0.3846], ["N", 0.1667, 0.6667, 0.3706], ["N", 0.3333, 1.0, 0.3706], ["N", 0.1667, 0.1667, 0.3706], ["N", 0.3333, 0.5, 0.3706], ["N", 0.5, 0.8333, 0.3706], ["N", 0.5, 0.3333, 0.3706], ["N", 0.6667, 0.6667, 0.3706], ["N", 0.8333, 1.0, 0.3706], ["N", 0.6667, 0.1667, 0.3706], ["N", 0.8333, 0.5, 0.3706], ["N", 0.0, 0.8333, 0.3706], ["N", 1.0, 0.3333, 0.3706], ["H", 0.3333, 1.0, 0.3484], ["H", 0.1667, 0.1667, 0.3484], ["H", 0.3333, 0.5, 0.3484], ["H", 0.5, 0.8333, 0.3484], ["H", 0.6667, 0.6667, 0.3484], ["H", 0.6667, 0.1667, 0.3484], ["H", 0.8333, 0.5, 0.3484], ["H", 0.0, 0.8333, 0.3484], ["H", 1.0, 0.3333, 0.3484], ["Ga", 0.0032, 0.5062, 0.9994], ["Ga", 0.1722, 0.8361, 0.0006], ["Ga", 0.0083, 0.0027, 0.0001], ["Ga", 0.1733, 0.3378, 0.9997], ["Ga", 0.3371, 0.6715, 0.9993], ["Ga", 0.3355, 0.1689, 0.0002], ["Ga", 0.5087, 0.5078, 0.0014], ["Ga", 0.67, 0.8315, 0.9996], ["Ga", 0.5104, 0.9983, 0.9955], ["Ga", 0.6706, 0.3339, 0.007], ["Ga", 0.8368, 0.6683, 0.0002], ["Ga", 0.8424, 0.1672, 0.9997], ["N", 0.1697, 0.6697, 0.0146], ["N", 0.3441, 0.0045, 0.0125], ["N", 0.1718, 0.1705, 0.0152], ["N", 0.3399, 0.5048, 0.0138], ["N", 0.5055, 0.8335, 0.014], ["N", 0.5035, 0.3359, 0.0139], ["N", 0.6734, 0.6697, 0.015], ["N", 0.838, 0.9988, 0.0139], ["N", 0.6738, 0.1676, 0.0129], ["N", 0.8358, 0.5021, 0.0146], ["N", 0.0036, 0.8344, 0.014], ["N", 0.0037, 0.3379, 0.0134], ["Ga", 0.1675, 0.6673, 0.0565], ["Ga", 0.3355, 0.0005, 0.0555], ["Ga", 0.1669, 0.1673, 0.0567], ["Ga", 0.3336, 0.5011, 0.0562], ["Ga", 0.5004, 0.833, 0.0559], ["Ga", 0.4984, 0.3334, 0.0572], ["Ga", 0.6678, 0.668, 0.0569], ["Ga", 0.8339, 0.9991, 0.0562], ["Ga", 0.667, 0.1638, 0.0565], ["Ga", 0.8356, 0.5021, 0.0574], ["Ga", 0.0007, 0.834, 0.0564], ["Ga", 0.0006, 0.334, 0.056], ["N", 0.0, 0.5, 0.0705], ["N", 0.1667, 0.8333, 0.0705], ["N", 0.0, 0.0, 0.0705], ["N", 0.1667, 0.3333, 0.0705], ["N", 0.3333, 0.6667, 0.0705], ["N", 0.3333, 0.1667, 0.0705], ["N", 0.5, 0.5, 0.0705], ["N", 0.6667, 0.8333, 0.0705], ["N", 0.5, 0.0, 0.0705], ["N", 0.6667, 0.3333, 0.0705], ["N", 0.8333, 0.6667, 0.0705], ["N", 0.8333, 0.1667, 0.0705], ["Ga", 0.0, 0.5, 0.1131], ["Ga", 0.1667, 0.8333, 0.1131], ["Ga", 0.0, 0.0, 0.1131], ["Ga", 0.1667, 0.3333, 0.1131], ["Ga", 0.3333, 0.6667, 0.1131], ["Ga", 0.3333, 0.1667, 0.1131], ["Ga", 0.5, 0.5, 0.1131], ["Ga", 0.6667, 0.8333, 0.1131], ["Ga", 0.5, 0.0, 0.1131], ["Ga", 0.6667, 0.3333, 0.1131], ["Ga", 0.8333, 0.6667, 0.1131], ["Ga", 0.8333, 0.1667, 0.1131], ["N", 0.1667, 0.6667, 0.127], ["N", 0.3333, 1.0, 0.127], ["N", 0.1667, 0.1667, 0.127], ["N", 0.3333, 0.5, 0.127], ["N", 0.5, 0.8333, 0.127], ["N", 0.5, 0.3333, 0.127], ["N", 0.6667, 0.6667, 0.127], ["N", 0.8333, 1.0, 0.127], ["N", 0.6667, 0.1667, 0.127], ["N", 0.8333, 0.5, 0.127], ["N", 0.0, 0.8333, 0.127], ["N", 1.0, 0.3333, 0.127], ["Ga", 0.1667, 0.6667, 0.1696], ["Ga", 0.3333, 1.0, 0.1696], ["Ga", 0.1667, 0.1667, 0.1696], ["Ga", 0.3333, 0.5, 0.1696], ["Ga", 0.5, 0.8333, 0.1696], ["Ga", 0.5, 0.3333, 0.1696], ["Ga", 0.6667, 0.6667, 0.1696], ["Ga", 0.8333, 1.0, 0.1696], ["Ga", 0.6667, 0.1667, 0.1696], ["Ga", 0.8333, 0.5, 0.1696], ["Ga", 0.0, 0.8333, 0.1696], ["Ga", 1.0, 0.3333, 0.1696], ["N", 0.0, 0.5, 0.1835], ["N", 0.1667, 0.8333, 0.1835], ["N", 0.0, 0.0, 0.1835], ["N", 0.1667, 0.3333, 0.1835], ["N", 0.3333, 0.6667, 0.1835], ["N", 0.3333, 0.1667, 0.1835], ["N", 0.5, 0.5, 0.1835], ["N", 0.6667, 0.8333, 0.1835], ["N", 0.5, 0.0, 0.1835], ["N", 0.6667, 0.3333, 0.1835], ["N", 0.8333, 0.6667, 0.1835], ["N", 0.8333, 0.1667, 0.1835], ["Ga", 0.0, 0.5, 0.2261], ["Ga", 0.1667, 0.8333, 0.2261], ["Ga", 0.0, 0.0, 0.2261], ["Ga", 0.1667, 0.3333, 0.2261], ["Ga", 0.3333, 0.6667, 0.2261], ["Ga", 0.3333, 0.1667, 0.2261], ["Ga", 0.5, 0.5, 0.2261], ["Ga", 0.6667, 0.8333, 0.2261], ["Ga", 0.5, 0.0, 0.2261], ["Ga", 0.6667, 0.3333, 0.2261], ["Ga", 0.8333, 0.6667, 0.2261], ["Ga", 0.8333, 0.1667, 0.2261], ["N", 0.1667, 0.6667, 0.24], ["N", 0.3333, 1.0, 0.24], ["N", 0.1667, 0.1667, 0.24], ["N", 0.3333, 0.5, 0.24], ["N", 0.5, 0.8333, 0.24], ["N", 0.5, 0.3333, 0.24], ["N", 0.6667, 0.6667, 0.24], ["N", 0.8333, 1.0, 0.24], ["N", 0.6667, 0.1667, 0.24], ["N", 0.8333, 0.5, 0.24], ["N", 0.0, 0.8333, 0.24], ["N", 1.0, 0.3333, 0.24], ["H", 0.3333, 1.0, 0.2622], ["H", 0.1667, 0.1667, 0.2622], ["H", 0.3333, 0.5, 0.2622], ["H", 0.5, 0.8333, 0.2622], ["H", 0.6667, 0.6667, 0.2622], ["H", 0.6667, 0.1667, 0.2622], ["H", 0.8333, 0.5, 0.2622], ["H", 0.0, 0.8333, 0.2622], ["H", 1.0, 0.3333, 0.2622], ["N", 0.1402, 0.0921, 0.8616], ["O", 0.3291, 0.2569, 0.9022], ["O", 0.8204, 0.7591, 0.9121], ["Zr", 0.1399, 0.9421, 0.7404], ["Zr", 0.1356, 0.5038, 0.9344], ["Al", 0.1888, 0.5799, 0.8283], ["Al", 0.431, 0.9343, 0.8416], ["O", 0.779, 0.2742, 0.88], ["N", 0.1936, 0.687, 0.7001], ["O", 0.9587, 0.4814, 0.6511], ["Zr", 0.4457, 0.1787, 0.7299], ["Al", 0.9352, 0.4515, 0.8817], ["O", 0.5944, 0.372, 0.8012], ["Al", 0.1273, 0.0983, 0.8214], ["N", 0.6511, 0.8158, 0.6544], ["O", 0.4784, 0.9678, 0.6526], ["O", 0.9194, 0.7963, 0.8615], ["Zr", 0.1935, 0.0175, 0.6734], ["Al", 0.5596, 0.7375, 0.823], ["N", 0.3413, 0.5283, 0.7141], ["O", 0.7211, 0.6449, 0.768], ["O", 0.7565, 0.2697, 0.8205], ["N", 0.4971, 0.5568, 0.8126], ["N", 0.7279, 0.8849, 0.8079], ["N", 0.3873, 0.7331, 0.8313], ["Zr", 0.9443, 0.9592, 0.8878], ["O", 0.5365, 0.5212, 0.9609], ["O", 0.7113, 0.4409, 0.8528], ["O", 0.1561, 0.6881, 0.9164], ["O", 0.4199, 0.9662, 0.8034], ["O", 0.0001, 0.9945, 0.6517], ["O", 0.5745, 0.5644, 0.9053], ["Al", 0.481, 0.4819, 0.7203], ["O", 0.9588, 0.7745, 0.7044], ["Al", 0.3269, 0.4111, 0.822], ["Al", 0.1616, 0.404, 0.7278], ["N", 0.173, 0.3414, 0.9587], ["O", 0.8254, 0.6596, 0.9603], ["Zr", 0.7895, 0.2958, 0.7471], ["Zr", 0.0256, 0.6546, 0.6796], ["N", 0.4692, 0.1366, 0.8492], ["N", 0.305, 0.0924, 0.7624], ["Al", 0.6858, 0.6717, 0.94], ["Zr", 0.7479, 0.6172, 0.8741], ["O", 0.4672, 0.8149, 0.697], ["Al", 0.0661, 0.3098, 0.782], ["N", 0.5442, 0.9795, 0.9566], ["O", 0.0502, 0.0327, 0.9604], ["O", 0.9966, 0.5322, 0.9603], ["Al", 0.2061, 0.019, 0.9424], ["Zr", 0.991, 0.1636, 0.6731], ["Al", 0.703, 0.9816, 0.9434], ["O", 0.0178, 0.159, 0.8069], ["N", 0.1749, 0.8362, 0.6533], ["O", 0.1685, 0.8585, 0.9608], ["O", 0.1425, 0.3034, 0.6495], ["Zr", 0.4329, 0.6136, 0.8818], ["N", 0.0664, 0.9195, 0.8082], ["N", 0.4633, 0.7982, 0.8983], ["O", 0.4751, 0.4821, 0.6482], ["Zr", 0.9428, 0.0911, 0.7382], ["Zr", 0.0663, 0.7689, 0.8324], ["O", 0.0965, 0.0763, 0.7066], ["O", 0.1405, 0.2661, 0.7519], ["Al", 0.0461, 0.5898, 0.7701], ["N", 0.8498, 0.4727, 0.7711], ["O", 0.6662, 0.1719, 0.7045], ["O", 0.9437, 0.9246, 0.755], ["Zr", 0.8073, 0.0949, 0.8176], ["O", 0.3128, 0.5025, 0.9153], ["Al", 0.1902, 0.2572, 0.8813], ["Zr", 0.3665, 0.3773, 0.9375], ["Zr", 0.6517, 0.9934, 0.6813], ["Al", 0.0279, 0.1717, 0.9462], ["O", 0.2851, 0.415, 0.8602], ["O", 0.4952, 0.4043, 0.7516], ["O", 0.5869, 0.1956, 0.7605], ["N", 0.298, 0.0014, 0.7075], ["O", 0.4545, 0.3284, 0.699], ["O", 0.8498, 0.6832, 0.6513], ["Zr", 0.7876, 0.33, 0.6747], ["Zr", 0.8011, 0.796, 0.6807], ["O", 0.6148, 0.9961, 0.8495], ["Zr", 0.8325, 0.6132, 0.7357], ["O", 0.0532, 0.1608, 0.9085], ["O", 0.3402, 0.1773, 0.6483], ["O", 0.1824, 0.4332, 0.8093], ["N", 0.8156, 0.99, 0.7015], ["Al", 0.6585, 0.2559, 0.8533], ["N", 0.8467, 0.4687, 0.7088], ["N", 0.0131, 0.3687, 0.9041], ["O", 0.3305, 0.1864, 0.9599], ["O", 0.0479, 0.5466, 0.8524], ["O", 0.0929, 0.4683, 0.7556], ["O", 0.3149, 0.6776, 0.9602], ["O", 0.881, 0.5659, 0.8981], ["O", 0.6354, 0.336, 0.6503], ["Al", 0.877, 0.1902, 0.8907], ["O", 0.3705, 0.7598, 0.7578], ["O", 0.3369, 0.6752, 0.6492], ["O", 0.3432, 0.0148, 0.9186], ["N", 0.8133, 0.1619, 0.6542], ["O", 0.0362, 0.7288, 0.7523], ["O", 0.8593, 0.1326, 0.9601], ["O", 0.8582, 0.6389, 0.8165], ["Al", 0.3393, 0.7882, 0.7925], ["O", 0.6862, 0.8195, 0.9587], ["Zr", 0.3703, 0.847, 0.9312], ["Al", 0.5686, 0.5006, 0.7839], ["Al", 0.3247, 0.8142, 0.6707], ["Zr", 0.4422, 0.1664, 0.7985], ["O", 0.2523, 0.8792, 0.8567], ["Al", 0.7748, 0.4464, 0.8102], ["Zr", 0.4758, 0.6419, 0.6738], ["O", 0.0856, 0.9228, 0.9126], ["O", 0.0047, 0.2852, 0.7079], ["Zr", 0.3067, 0.0665, 0.8779], ["O", 0.633, 0.7503, 0.8622], ["O", 0.3009, 0.2416, 0.8127], ["N", 0.7719, 0.0052, 0.9061], ["O", 0.8977, 0.1105, 0.858], ["Al", 0.633, 0.9069, 0.8795], ["Al", 0.4805, 0.3359, 0.6618], ["N", 0.8696, 0.1882, 0.7687], ["Zr", 0.8583, 0.8153, 0.7938], ["Al", 0.3354, 0.6971, 0.7232], ["N", 0.639, 0.6339, 0.7025], ["N", 0.1499, 0.6823, 0.8018], ["Zr", 0.9917, 0.7132, 0.9299]]}, "definitions": "The barrier for holes is the channel's valence edge less the insulator's, and that for electrons is the insulator's conduction edge less the channel's. By our own rule, the glass's valence edge passes over one filled level for every 20 anions, which in oxides usually puts it 0.2 to 0.7 eV under the highest, and with nitrogen can put it further. Its conduction edge passes over up to as many empty levels that are spread over fewer than ten atoms.", "run_times": ["r²SCAN and HSE06 on the channel's crystal (4 atoms): 11 s on 16 vCPUs (Intel Xeon).", "melt, quench and vibrations of the glass with PET-MAD, 6 runs (111 atoms): 904 to 1,406 s each on 4 vCPUs (Intel Xeon).", "r²SCAN relaxation of the glass in the DFT code, 6 runs (111 atoms): 122 to 848 s each on 16 vCPUs (AMD EPYC, Intel Xeon).", "levels of the glass in the DFT code, once with HSE06 and twice with dielectric-dependent PBE0, 6 runs (111 atoms): 263 to 396 s each on 16 vCPUs (AMD EPYC, Intel Xeon).", "melt and quench of the insulator on the channel with PET-MAD, 10 runs (297 atoms): 745 to 3,485 s each on 16 vCPUs (AMD EPYC, Intel Xeon).", "r²SCAN relaxation of the stack in the DFT code, 10 runs (387 atoms): 355 to 824 s each on 16 vCPUs (AMD EPYC, Intel Xeon)."]}